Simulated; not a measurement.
{"formula": "Sc3GaO6", "space_group": "R-3", "property": "Seebeck coefficient against doping and temperature", "of": {"carriers": "electrons"}, "method": {"name": "Boltzmann equation at a constant relaxation time, on r²SCAN's bands with spin–orbit coupling", "program": "The DFT code and BoltzTraP2 26.3.1"}, "notes": ["BoltzTraP2 interpolated the bands from 227 k-points that symmetry leaves distinct, and misses further points near the edges by about 1 meV.", "Each mass is that of one parabolic band with as many electrons and the same conductivity or Seebeck coefficient.", "The values without an axis are for grains of all orientations side by side.", "While one sign of carrier conducts, the coefficient depends on how the relaxation time changes with energy, and not on its length. The second set of values has scattering in proportion to the density of states, which in doped crystals missed measurements by more, nearly always falling short, and sometimes had the wrong sign.", "Doping only moves the Fermi level in the static crystal's bands, which is crude at 10²¹ per cm³. Phonon drag and polarons are left out, and whether the crystal can be so doped or so heated isn't calculated.", "The remaining notes are on the crystal's structure and ground state.", "The gap in r²SCAN is typically 20 to 30% too narrow, by our tests."], "caution": "Some of these results are doubtful; see the notes after them.", "values": {"net_doping_per_cm3": [1e+18, 1e+19, 1e+20, 1e+21], "seebeck_coefficient_microvolt_per_K": {"300 K": [-726, -528, -331, -144], "600 K": [-795, -596, -398, -202], "900 K": [-837, -639, -440, -244]}, "seebeck_coefficient_with_scattering_by_density_of_states_microvolt_per_K": {"300 K": [-661, -463, -270, -101], "600 K": [-764, -566, -369, -182], "900 K": [-822, -624, -426, -234]}, "seebeck_coefficient_by_axis_microvolt_per_K": {"a": {"300 K": [-728, -530, -333, -144], "600 K": [-795, -596, -398, -202], "900 K": [-839, -641, -442, -247]}, "c": {"300 K": [-723, -525, -328, -143], "600 K": [-795, -597, -399, -203], "900 K": [-833, -635, -437, -240]}}, "conductivity_over_relaxation_time_1e18_per_ohm_m_s": {"300 K": [0.0076, 0.076, 0.75, 6.4], "600 K": [0.0051, 0.051, 0.5, 4.6], "900 K": [0.0041, 0.041, 0.4, 3.8]}, "conductivity_over_relaxation_time_by_axis_1e18_per_ohm_m_s": {"a": {"300 K": [0.0074, 0.074, 0.72, 6.3], "600 K": [0.005, 0.049, 0.49, 4.5], "900 K": [0.004, 0.04, 0.39, 3.7]}, "c": {"300 K": [0.0081, 0.08, 0.79, 6.6], "600 K": [0.0054, 0.054, 0.53, 4.9], "900 K": [0.0043, 0.043, 0.42, 4.0]}}, "fermi_level_above_the_conduction_band_bottom_eV": {"300 K": [-0.16, -0.1, -0.04, 0.04], "600 K": [-0.38, -0.26, -0.13, -0.01], "900 K": [-0.61, -0.43, -0.25, -0.06]}, "conductivity_mass_in_electron_masses": {"300 K": [3.7, 3.7, 3.8, 4.4], "600 K": [5.5, 5.5, 5.6, 6.1], "900 K": [6.9, 6.9, 7.0, 7.4]}, "seebeck_mass_in_electron_masses": {"300 K": [6.1, 6.1, 6.1, 5.7], "600 K": [5.2, 5.2, 5.1, 4.9], "900 K": [4.8, 4.8, 4.8, 4.7]}, "highest_power_factor_over_relaxation_time_1e10_W_per_m_K2_s": {"300 K": 14, "600 K": 19, "900 K": 23}, "doping_at_that_power_factor_per_cm3": {"300 K": 7e+20, "600 K": 1e+21, "900 K": 1e+21}, "seebeck_coefficient_at_that_power_factor_microvolt_per_K": {"300 K": -176, "600 K": -202, "900 K": -244}, "gap_of_these_bands_eV": 4.96}, "structure": {"cell": {"a": 8.773, "c": 10.228}, "sites": [["Sc", "18f", 0.0421, 0.2673, 0.2057], ["Ga", "3a", 0, 0, 0], ["Ga", "3b", 0, 0, 0.5], ["O", "18f", 0.0253, 0.2077, 0.4006], ["O", "18f", 0.0272, 0.1867, 0.8791]], "relaxed_in": "r²SCAN", "starting_structure": "a calculated one from the Alexandria database"}, "ground_state": {"method": "r²SCAN", "program": "dft", "energy_above_hull_meV_per_atom": 11, "magnetic_order": "none"}, "notes_on_the_results": {"notes": ["The bands have a gap of 4.96 eV, against a gap of 4.96 eV without spin–orbit coupling.", "Within 0.3 eV of their bottom, the conduction bands have minima at a point near k = (0, 0, 0.4) (2 valleys), at a point near k = (0.47, −0.22, 0.13) (6 valleys, 0.17 eV higher) and at Γ (one valley, 0.21 eV higher). Here k is in the reciprocal axes of the conventional cell. Valleys with a barrier of under 15 meV between them count as one.", "The highest power factor is sought among the dopings of 10¹⁷ to 10²¹ per cm³ that give the coefficient the carriers' own sign, and leave the Fermi level within 0.5 eV of the gap. At 600 and 900 K it is still rising at one of those limits.", "The remaining notes are on the crystal's structure and ground state.", "Learned potentials relaxed some other structures of this formula and put them higher, and DFT didn't calculate them, so one may still be lower."], "on_the_method": {"known_error": "In our only tests with gaps over 1 eV in r²SCAN, on three oxides and TiCoSb, whose gaps reach 2.2 eV, it fell short of all 14 measured coefficients, typically by a third."}}, "run_times": {"this_property": ["r²SCAN+SOC single point with band energies, 3 runs (20 atoms, 54 k-points): from 16 s (bands at 35 k-points) to 42 s (bands at 116 k-points) on 16 vCPUs (AMD EPYC), summing to 98 s.", "BoltzTraP2, band interpolation and Boltzmann transport (20 atoms, 25 bands, 227 irreducible k-points): 4 s on 4 vCPUs (AMD EPYC).", "BoltzTraP2, band interpolation and search for valleys (20 atoms, 25 bands, 227 irreducible k-points): 2 s on 4 vCPUs (AMD EPYC).", "Together these used 27 vCPU-minutes."]}}